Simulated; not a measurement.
{"formula": "CaLa4Fe", "space_group": "P2_1/m", "property": "magnetic ground state among collinear orders", "method": {"name": "r²SCAN", "program": "dft", "known_error": "On metals of V to Ni other than oxides and halides in our tests, it told rightly whether a magnet has a net moment or is an antiferromagnet in 82 of 96, made strong magnets' net moments 14% too large on average, and gave moments to 13 of 22 that have no magnetic order. Its competing phases and elements may have used any of our builds. Put on one zero, their energies agreed within 0.13 meV per atom in nine of ten, but about one magnetic run in fifty ended in another state."}, "notes": ["The moments are spins alone, and a site's is that within a sphere whose radius is about 0.4 of its atom's shortest bond.", "A label such as La3 counts that element's sites, in the structure's order.", "r²SCAN puts the magnetic metals Cr, Fe and Co too low in energy beside many of their compounds, so one that has been made can seem unstable, most of all where that element is among its competing phases.", "Plain r²SCAN's moments in the antiferromagnetic metals that we tested were about right where the measured ones are large, but 1 to 2 μB too high where those are about 2 μB or less. Plain r²SCAN also gives moments, small or large, to many metals that have no magnetic order."], "caution": "Some of these results are doubtful; see the notes after them.", "structure": {"cell": {"a": 6.097, "b": 7.259, "c": 9.691, "beta": 98.37}, "sites": [["Ca", "2e", 0.2213, 0.25, 0.4443], ["La", "2e", 0.1347, 0.25, 0.0522], ["La", "2e", 0.7721, 0.25, 0.7027], ["La", "4f", 0.3416, 0.5185, 0.7904], ["Fe", "2e", 0.6419, 0.25, 0.9615]], "relaxed_in": "r²SCAN", "starting_structure": "a calculated one from the Alexandria database"}, "values": {"magnetic_order": "antiferromagnetic", "kind_of_order_is_decided_in_this_method": true, "net_moment_μB_per_formula_unit": 0.0, "site_moments_μB": {"La3": [0.16, -0.16], "Fe": [2.42, -2.42]}, "list_of_orders": [{"order": "the ground state's order (spins opposed in none of the Fe–Fe pairs at 4.23 Å, all at 5.60 Å and all at 9.33 Å)", "energy_meV_per_magnetic_atom": -18.3}, {"order": "spins opposed in none of the Fe–Fe pairs at 4.23 Å, all at 5.60 Å and none at 9.33 Å", "energy_meV_per_magnetic_atom": -13.4}, {"order": "parallel spins (1.9 μB on Fe)", "energy_meV_per_magnetic_atom": 0}, {"order": "spins opposed in none of the Fe–Fe pairs at 4.23 Å, none at 5.60 Å and all at 9.33 Å", "energy_meV_per_magnetic_atom": 0.4}, {"order": "spins opposed in all of the Fe–Fe pairs at 4.23 Å, all at 5.60 Å and none at 9.33 Å (1.9 μB on Fe)", "energy_meV_per_magnetic_atom": 41}]}, "ground_state": {"method": "r²SCAN", "program": "dft", "energy_above_hull_meV_per_atom": 164}, "notes_on_the_results": {"notes": ["By their coarse meshes of k-points, the list's energies can be several meV off.", "Spins are parallel out to 4.14 Å, and opposed in all of the Fe–Fe pairs at 5.64 Å and in all at 6.10 Å. The spins form (1 0 −1) layers 2.0 to 3.5 Å apart, two up and two down.", "This is the lowest state found from 24 collinear starts. The list's distances and energies, per Fe, are from rougher runs with fewer k-points, on one structure from earlier in the search, far from the final one. With the two compared states relaxed and with the full k-points, this state lies 47 meV per Fe below parallel spins. The list leaves out further states, from +42 up.", "This order ends lower than in the list, after a relaxation that strains the crystal by up to 2.5% and shifts atoms by up to 0.18 Å."]}}